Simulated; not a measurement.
{"formula": "YFeAl3", "space_group": "Pnma", "property": "plasma frequency and Fermi velocity", "method": {"name": "r²SCAN", "program": "The DFT code and BoltzTraP2 26.3.1", "known_error": "In our tests on 28 metals, its plasma frequencies missed the measured ones by 13% in the median and were mostly too high, most of all in the magnets Fe and FeSn, at 1.7 and 2.6 times the measured."}, "notes": ["BoltzTraP2 interpolated the bands from 276 irreducible k-points. The sums over the Fermi surface are at 300 K, without spin–orbit coupling. The plasma frequency is Drude's, unscreened. All electrons are taken to have one mean free path λ, which isn't calculated. Correlations that make electrons heavier are left out.", "These are the figures of the magnetic order that is given, and can change much with that order.", "The remaining notes are on the crystal's structure and ground state.", "r²SCAN puts the magnetic metals Cr, Fe and Co too low in energy beside many of their compounds, so one that has been made can seem unstable, most of all where that element is among its competing phases.", "r²SCAN can give a metal moments that are too large, or that the real one lacks, and can choose the wrong order."], "structure": {"cell": {"a": 8.284, "b": 3.973, "c": 10.881}, "sites": [["Y", "4c", 0.1885, 0.25, 0.0089], ["Fe", "4c", 0.1248, 0.25, 0.3588], ["Al", "4c", 0.0494, 0.25, 0.5821], ["Al", "4c", 0.3484, 0.25, 0.7227], ["Al", "4c", 0.3957, 0.25, 0.2769]], "relaxed_in": "r²SCAN", "starting_structure": "a calculated one from the Alexandria database"}, "values": {"plasma_frequency_eV": 2.57, "rms_fermi_velocity_1e5_m_per_s": 3.49, "resistivity_times_mean_free_path_1e-16_ohm_m2": 27.4, "lowest_plasma_frequency_eV": 1.76, "highest_plasma_frequency_eV": 3.53, "resistivity_times_mean_free_path_along_best_axis_1e-16_ohm_m2": 15.1, "resistivity_times_mean_free_path_along_worst_axis_1e-16_ohm_m2": 53.9}, "ground_state": {"method": "r²SCAN", "program": "dft", "energy_above_hull_meV_per_atom": 88, "magnetic_order": "antiferromagnetic"}, "notes_on_the_results": {"notes": ["The plasma frequency is 3.53 eV along b, 2.07 along a and 1.76 along c, with a root mean square of 2.57. On their own k-mesh, these sums have 0.37 states per eV and atom at the Fermi level.", "The resistivity times λ is 15.1 × 10⁻¹⁶ Ω m² along b, 40.5 along a and 53.9 along c, with a harmonic mean of 27.4."]}, "run_times": {"this_property": ["r²SCAN single point with band energies, 5 runs (20 atoms, 264 k-points, spin-polarised): from 51 s (bands at 46 k-points) to 90 s (bands at 320 k-points) on 16 vCPUs (AMD EPYC), summing to 6.0 min.", "BoltzTraP2, band interpolation and Boltzmann transport, 3 runs (20 atoms, 22 bands): from 4 s (46 irreducible k-points) to 6 s (276 irreducible k-points) on 4 vCPUs (AMD EPYC), summing to 14 s.", "Together these used 97 vCPU-minutes."]}}